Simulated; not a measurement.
{"formula": "RbSrVBr6", "space_group": "P-31c", "property": "magnetic ground state among collinear orders", "method": {"name": "r²SCAN+U+rVV10 (U = 1 eV on V)", "program": "dft", "known_error": "On oxides and halides with a U in our tests, it told rightly whether a magnet has a net moment or is an antiferromagnet in 158 of 184, missed measured ordered moments by 0.3 μB on average, and gave an order to 10 of 11 that really have none. Its competing phases and elements may have used any of our builds. Put on one zero, their energies agreed within 0.13 meV per atom in nine of ten, but about one magnetic run in fifty ended in another state."}, "notes": ["The moments are spins alone, and a site's is that within a sphere whose radius is about 0.4 of its atom's shortest bond.", "In our tests on five chlorides and bromides, the gap in r²SCAN with a U was up to 1.5 eV too narrow."], "caution": "Some of these results are doubtful; see the notes after them.", "values": {"magnetic_order": "ferromagnetic", "kind_of_order_is_decided_in_this_method": false, "net_moment_μB_per_formula_unit": 2.0, "magnetisation_T": 0.072, "site_moments_μB": {"V": 1.86}, "list_of_orders": [{"order": "parallel spins", "energy_meV_per_magnetic_atom": 0}, {"order": "spins opposed in 2/3 of the V–V pairs at 7.41 Å and 1/3 at 8.05 Å", "energy_meV_per_magnetic_atom": 0.1}, {"order": "spins opposed in none of the V–V pairs at 7.41 Å and half at 8.05 Å", "energy_meV_per_magnetic_atom": 0.1}, {"order": "spins opposed in 2/3 of the V–V pairs at 7.41 Å and half at 8.05 Å", "energy_meV_per_magnetic_atom": 0.1}]}, "structure": {"cell": {"a": 7.415, "c": 13.626}, "sites": [["Rb", "2b", 0, 0, 0], ["Sr", "2c", "1/3", "2/3", 0.25], ["V", "2d", "2/3", "1/3", 0.25], ["Br", "12i", 0.0477, 0.392, 0.6397]], "relaxed_in": "r²SCAN+U+rVV10 (U = 1 eV on V)", "starting_structure": "a calculated one from the Alexandria database"}, "ground_state": {"method": "r²SCAN+U+rVV10", "program": "dft", "energy_above_hull_meV_per_atom": 72}, "notes_on_the_results": {"notes": ["By their coarse meshes of k-points, the list's energies can be several meV off.", "The magnetic order is undecided, since the lowest states are too close to rank with confidence. One of them has opposed spins and no net moment, and the values are for another. The spins lie 7.4 Å or more apart and hardly couple, so they would be paramagnetic at all but the lowest temperatures.", "This is the lowest state found from 12 collinear starts. The list's distances and energies, per V, are from rougher runs with fewer k-points, on the structure relaxed from parallel spins. In the rougher runs, an opposed order at +0.2 meV per V has a gap in r²SCAN+U+rVV10 that is 0.11 eV wider than parallel spins'. The list leaves out further states, from +0.2 up.", "The electrons with a U may settle in several states, and this is the lowest that a search found in this cell."]}}